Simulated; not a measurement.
{"formula": "Sb2Se3", "space_group": "R-3m", "property": "lattice thermal conductivity", "of": {"temperature_K": 300}, "method": {"name": "the phonons' Boltzmann equation with three-phonon, four-phonon and isotope scattering, and wave-like tunnelling between branches, on forces from r²SCAN+rVV10", "program": "The DFT code, phono3py 4.13 and FourPhonon 1.3, with our own scripts for the force constants", "known_error": "In our tests near 300 K, some in PBEsol, crystals that were too anharmonic for this method or had imaginary modes came out at 0.3 to 4 times the measured value."}, "notes": ["An element's sites are numbered in the order in which the structure lists them.", "Wavevectors q are in the reciprocal axes of the conventional cell.", "The values leave out spin–orbit coupling.", "The remaining notes are on the crystal's structure and ground state.", "With spin–orbit coupling a gap in r²SCAN+rVV10 is usually too narrow, so it needn't be nearer the real one than the gap without."], "caution": "Some of these results are doubtful; see the notes after them.", "structure": {"cell": {"a": 4.03, "c": 28.992}, "sites": [["Sb", "6c", 0, 0, 0.3981], ["Se", "3a", 0, 0, 0], ["Se", "6c", 0, 0, 0.2153]], "relaxed_in": "r²SCAN+rVV10", "starting_structure": "a calculated one from the Open Quantum Materials Database"}, "values": {"conductivity_W_per_m_K": null}, "ground_state": {"method": "r²SCAN+rVV10", "program": "dft", "energy_above_hull_meV_per_atom": 17, "magnetic_order": "none"}, "notes_on_the_results": {"notes": ["The conductivity isn't settled, since at 300 K the calculated widths of its phonons are on average 11.2% of their frequencies, and we trust this perturbation theory only up to 8%. The fitted force constants give no imaginary phonon.", "Much of the heat would pass by tunnelling between modes, which this method overestimates in a crystal of weakly bound layers, chains or molecules. The solution itself came to 1.16 W/(m K), as a mean over directions. That and the figures below may be far off, and count as no values. In our tests, crystals that were too anharmonic mostly came out at 0.4 to 0.9 times their measured conductivities, but CuI at 4 times. The force constants were fitted to the forces in 114 randomly displaced supercells, without the long-range forces of Born charges, for which the crystal's gap in r²SCAN+rVV10 is too narrow.", "By direction, the solution came to 1.46 W/(m K) in the plane of a and b, and 0.54 along c. The lowest isn't settled, since much of it is tunnelling between modes, which this method overestimates across weakly bound layers or chains.", "The heat capacity is 1.49 MJ/(m³ K). In displacements as large as classical thermal motion's, the cubic forces are 20% of the harmonic ones. The strongest bonds set that figure, which says little of a loosely held atom. Over all the modes, most of which carry little heat, the phonons' widths are on average 11.2% of their frequencies. Four-phonon collisions make 11% of the scattering of those that carry the heat.", "Half of the heat is carried by phonons below 33 cm⁻¹, and nine tenths below 108, in a spectrum that reaches 210. Half is carried by free paths of over 9.9 nm, in modes that hold 1.4% of the heat capacity. Half is carried by phonons that are faster than 1.8 km/s, and half by those that live longer than 5.0 ps. These medians follow whichever modes still carry the heat, so more scattering can raise them.", "By frequency, in steps of 20 cm⁻¹ from zero, the shares of the heat are 26, 33, 12, 9, 8, 4, 2 and 3%, with 3% above 160. By branch, counted from the lowest at each wavevector, the first 6 carry 27, 23, 22, 4, 5 and 3%, and the other 9 together 17%.", "These are the 8 modes with the largest shares of the heat on this mesh of 2,601 wavevectors, each with its number of equivalent wavevectors, its frequency, speed and lifetime, and their joint share: branch 1 at q = (1/17, 0, 0), ×6, 9 cm⁻¹, 2.0 km/s, 60 ps, 3.9%; branch 3 at q = (0, 0, 1/3), ×2, 10 cm⁻¹, 2.5 km/s, 110 ps, 2.7%; branch 3 at q = (1/17, 0, 0), ×6, 22 cm⁻¹, 3.8 km/s, 11 ps, 2.7%; branch 2 at q = (1/17, 0, 0), ×6, 13 cm⁻¹, 2.2 km/s, 32 ps, 2.7%; branch 2 at q = (0, 1/17, 1/3), ×6, 11 cm⁻¹, 1.9 km/s, 45 ps, 2.2%; branch 1 at q = (1/17, 0, 1/3), ×6, 12 cm⁻¹, 2.0 km/s, 36 ps, 1.9%; branch 3 at q = (1/17, 0, 1/3), ×6, 22 cm⁻¹, 3.2 km/s, 14 ps, 1.9%; branch 3 at q = (0, 1/17, 1/3), ×6, 25 cm⁻¹, 3.3 km/s, 10 ps, 1.6%. The modes nearest Γ also stand for the longer waves that the mesh misses, so their shares, and those of the lowest frequencies, depend on the mesh.", "It would be 10% higher without four-phonon scattering, the same with one isotope of each element, and the same by relaxation times, which treat every collision as resisting the flow. Tunnelling between modes gives 28% of it, or 0.33 W/(m K), which is left out of the shares of the heat above. Our own correction for the longest sound waves, which phono3py's mesh samples poorly, gives 7% of the conductivity. In grains of 100 nm, whose walls scatter every phonon, it is 1.00 W/(m K), or 86% as much. Of the heat in those grains, tunnelling aside, half is carried below 40 cm⁻¹ and nine tenths below 117, and the lowest three branches carry 64%. Tunnelling isn't calculated again for the mean values without four-phonon scattering, with one isotope of each element and in grains, but is held at 0.33 W/(m K).", "By the fitted force constants, the lowest optical mode at Γ is 51 cm⁻¹, moving the atoms mostly perpendicular to c, with 77% of its kinetic energy on Sb and 23% on Se (23% on Se2); and the lowest mode of the waves that double the cell, at q = (0, 0, 3/2), is 18 cm⁻¹, moving the atoms mostly perpendicular to c, with 63% of its kinetic energy on Sb and 37% on Se (24% on Se2 and 13% on Se1). Under 40 cm⁻¹ the fit can be off by tens of cm⁻¹, and can hide a weak instability.", "At 300 K its phonons are strongly damped. Heat then also shifts their frequencies, which is left out, and can change the value by a third or more.", "A separate calculation of its harmonic spectrum, by frozen waves, found no imaginary mode at its own wavevectors.", "The remaining notes are on the crystal's structure and ground state.", "The crystal lies 17 meV per atom above another structure of this formula, a measured one (COD 1537807) in space group Pnma, whose strongest bonds, judged by their lengths, form chains.", "In r²SCAN+rVV10, a gap as narrow as this crystal's is often half the real one, or less."]}, "run_times": {"this_property": ["Drawing of randomly displaced supercells: 1 s on 4 vCPUs (AMD EPYC).", "r²SCAN+rVV10 single point, 118 runs: from 10 s (20 atoms, 3×3×3 k-mesh) to 52 s (30 atoms, 36 k-points) on 16 vCPUs, summing to 43 min.", "phono3py and FourPhonon, phonon Boltzmann transport with three-phonon scattering and randomly sampled four-phonon processes, after a fit of force constants to given forces (5 atoms, 2,601 three-phonon q-points): 3.7 min on 16 vCPUs (Intel Xeon).", "Together these used 12 vCPU-hours."]}}